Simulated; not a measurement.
{"formula": "FeNiRh4Ga2", "space_group": "P4/mmm", "property": "magnetocrystalline anisotropy and orbital moments", "method": {"name": "r²SCAN with spin–orbit coupling, in the projected form, by second variation, summed by tetrahedra", "program": "dft", "known_error": "On 20 ferromagnetic metals in our tests, given their measured structures and orders, it had the measured easy direction for 16 and the anisotropy constant within a factor of two for 10, but another order can reverse its sign. r²SCAN has no unique form for spins that can tilt. On 60 random magnets with small cells, in the DFT code but with smearing, older PAW data and coarser k-meshes, the spin–orbit part in its multicollinear form, which we trust less, differed from the projected form's by a median of 21%, and had the other sign for 6. In the projected form, second variation came within 10% of self-consistent runs for 56 of the 58 of those that had both."}, "notes": ["The anisotropy field is 2K/M, the magnetic hardness is √(K/μ₀M²), and the bound on the energy product is for a coercivity as large as that field.", "The anisotropy is for 0 K, and includes the dipolar energy. We haven't tested the orbital moments against measurements.", "The remaining notes are on the crystal's structure and ground state.", "r²SCAN can give a metal moments that are too large, or that the real one lacks, and can choose the wrong order."], "structure": {"cell": {"a": 4.205, "c": 5.963}, "sites": [["Fe", "1a", 0, 0, 0], ["Ni", "1d", 0.5, 0.5, 0.5], ["Rh", "4i", 0, 0.5, 0.2492], ["Ga", "1b", 0, 0, 0.5], ["Ga", "1c", 0.5, 0.5, 0]], "relaxed_in": "r²SCAN", "starting_structure": "a calculated one from the Open Quantum Materials Database"}, "values": {"anisotropy_constant_MJ_per_m3": 0.68, "anisotropy_energy_meV_per_magnetic_atom": 0.22, "easy_axis": "c", "direction_is_clear_of_the_k_point_error": true, "anisotropy_field_T": 2.4, "magnetic_hardness_parameter": 1.31, "bound_on_the_energy_product_kJ_per_m3": 100, "spin_magnetisation_T": 0.71, "orbital_moments_μB": {"spins along c": {"Fe": 0.057, "Ni": 0.081, "Rh": 0.029}, "spins along a": {"Fe": 0.056, "Ni": 0.068, "Rh": 0.028}}}, "ground_state": {"method": "r²SCAN", "program": "dft", "energy_above_hull_meV_per_atom": 0, "magnetic_order": "ferromagnetic"}, "notes_on_the_results": {"notes": ["Spin–orbit coupling is added to the collinear state by second variation. In r²SCAN the spin moments within atomic spheres are Fe 3.42, Ni 1.04, Rh 0.55 μB. The magnetic atoms are taken to be those of Fe and Ni.", "The easy axis is c. Spins at right angles to it, along a, cost 0.225 meV per magnetic atom more, so K = 0.68 MJ/m³, to within about 0.04 from the k-points and how they are summed.", "In meV per magnetic atom, the energy along a less that along c is made of +0.215 from spin–orbit coupling in second variation with smearing, +0.014 from removing the smearing and −0.004 from the dipolar fields between the atoms (without a sample's shape). Half the change in each element's spin–orbit energy is Fe +0.004, Ni −0.114, Rh +0.314, Ga +0.001. That splits what two elements cause together equally between them, and would add up to the first part if second order were exact.", "Orbital moments are means over a site's atoms, projected on orthogonalised (Löwdin) atomic orbitals, in second variation, and positive where parallel to the atom's spin.", "The dipolar part is summed over the spin density of the run without spin–orbit coupling. It leaves out each atom's field on itself, taking an atom to be all the points that lie nearest to it.", "In its projected form, r²SCAN sees the spin density only along the direction that is being tested, so a tilt of the spins away from that direction has no exchange field.", "By the DFT code's own check, the state without spin–orbit coupling may be unstable. No lower one was sought, and it could have another anisotropy.", "The finest k-mesh has 4,536 points. The directions' energies are summed on it by tetrahedra, which have no smearing but converge more slowly with the k-mesh. The density, the spin and orbital moments and the elements' shares have a Gaussian smearing of 0.1 eV. The PAW data and the cutoff, of 561 eV, are the defaults of the DFT code."]}, "run_times": {"this_property": ["r²SCAN single point (8 atoms, 567 k-points, spin-polarised): 20 s on 4 vCPUs (Intel Xeon).", "NumPy and SciPy, dipolar sum over the spin density: 3 s on 4 vCPUs (Intel Xeon).", "r²SCAN single point with force-theorem magnetic anisotropy, continued from the converged state (8 atoms, 567 k-points, 4,536-point k-mesh for the non-self-consistent bands, spin-polarised): 2.9 min on 4 vCPUs (Intel Xeon).", "Together these used 13 vCPU-minutes."]}}